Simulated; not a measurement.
{"formula": "Ge5Te6", "space_group": "R-3m", "property": "electron–phonon coupling and superconductivity", "method": {"name": "Harmonic phonons and their coupling to the electrons by linear response in PBEsol, with spin–orbit coupling, and then the isotropic Eliashberg equations, with an assumed μ* of 0.13, the conventional value (arXiv:cond-mat/9604124), which we take at the phonons' root mean square energy", "program": "dft", "known_error": "In our tests on 11 heavy superconductors it gave 0.4 to 3.4 times the measured transition temperatures, and typically 0.8 times."}, "notes": ["The mesh of phonons stands for a supercell 16 Å wide. The electrons' smearing of 0.4 eV, with which the phonons were calculated, can hide a weak charge-density wave. For the sums over the Fermi surface, the phonons and their coupling were interpolated onto a much denser mesh.", "Our own script gets the gap at 0 K, which is Δ and not 2Δ, from the isotropic transition by Mitrović's fit, the coherence length from that gap, and the penetration depth from λ and the plasma energy, as means over directions for a crystal without defects.", "It's in PBEsol since we don't run r²SCAN's linear response with spin–orbit coupling."], "caution": "Some of these results are doubtful; see the notes after them.", "values": {"electron_phonon_coupling_lambda": 0.66, "lambda_by_the_element_that_moves": {"Ge": 0.27, "Te": 0.39}, "three_lowest_branches_share_of_lambda_percent": 23, "most_strongly_coupled_share_of_the_zone_that_gives_half_of_lambda_percent": 42, "superconducting_temperature_K": 2.0, "superconducting_temperature_at_other_mu_star_K": {"0.10": 2.8, "0.16": 1.3}, "superconducting_temperature_anisotropic_K": 2.2, "superconducting_temperature_by_mcmillans_formula_K": 2.2, "superconducting_temperature_by_allen_and_dynes_formula_K": 2.3, "superconducting_gap_meV": 0.31, "gap_spread_percent": 42, "london_penetration_depth_nm": 70, "coherence_length_nm": 200, "sommerfeld_coefficient_with_phonon_enhancement_mJ_per_K2_per_mol_of_formula_units": 24, "states_of_both_spins_at_fermi_level_per_eV_per_atom": 0.55, "plasma_energy_eV": 3.6, "root_mean_square_fermi_speed_1e6_m_per_s": 0.49, "coupling_weighted_logarithmic_mean_phonon_energy_meV": 8.6, "coupling_weighted_root_mean_square_phonon_energy_meV": 11, "lambda_times_mean_square_phonon_energy_meV2": 80, "phonon_energy_below_which_half_of_lambda_lies_meV": 9.1, "highest_phonon_energy_meV": 24}, "structure": {"cell": {"a": 4.071, "c": 62.093}, "sites": [["Ge", "3a", 0, 0, 0], ["Ge", "6c", 0, 0, 0.2754], ["Ge", "6c", 0, 0, 0.451], ["Te", "6c", 0, 0, 0.0833], ["Te", "6c", 0, 0, 0.1918], ["Te", "6c", 0, 0, 0.3609]], "relaxed_in": "r²SCAN+rVV10", "starting_structure": "a calculated one, made by putting other elements into a structure from the Materials Project or the Crystallography Open Database and relaxing it with the learned potential PET-OMat"}, "ground_state": {"method": "r²SCAN+rVV10", "program": "dft", "energy_above_hull_meV_per_atom": 24, "magnetic_order": "none"}, "notes_on_the_results": {"notes": ["The values aren't for the structure given, but for the one to which it relaxes again in PBEsol without dispersion forces or spin–orbit coupling, where its volume is 2.9% smaller and its atoms move by up to 0.11 Å.", "The density of states is averaged over much less than 0.1 eV, and a mean over that range differs from it.", "The anisotropic transition temperature is from equations that let the gap vary over the Fermi surface, and follow the density of states away from the Fermi level. At a quarter of that temperature, the middle 90% of the states at the Fermi level have gaps of 0.26 to 0.39 meV, a spread of 42% of their mean.", "With an eighth of the points on the mesh for the Fermi surface, λ comes out 2% higher, and the transition 0.2 K higher. The full mesh's density of states is within 3% of the converged one. The phonons' own mesh wasn't refined. At q = (0, 0, 1.5) and q = (0.5, 0, 0.5) in the reciprocal axes of the cell that is given, where a distortion would double the primitive cell, the phonons are merely interpolated, so an instability there could be missed."]}, "run_times": {"this_property": ["PBEsol single point (11 atoms, 49 k-points): 8 s on 4 vCPUs (Intel Xeon).", "PBEsol relaxation, 2 runs (11 atoms): 17 s (361 k-points, 5 steps) and 18 s (169 k-points, 8 steps) on 16 vCPUs (Intel Xeon).", "PBEsol+SOC DFPT electron–phonon coupling with its ground state, Boltzmann resistivity and Eliashberg equations (11 atoms, 128 k-points, 16-point q-mesh, 3,456-point fine k- and q-mesh): 1.8 h on 60 vCPUs (Intel Xeon).", "Together these used 108 vCPU-hours."]}}